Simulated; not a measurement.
{"formula": "Rb3PaNp3S8", "space_group": "R-3m", "property": "magnetic ground state among collinear orders", "method": {"name": "r²SCAN+rVV10", "program": "dft", "known_error": "On compounds of Ce, Yb and the actinides in our tests, it told rightly whether a magnet has a net moment or is an antiferromagnet in 29 of 41, and gave moments to 30 of 43 that have no magnetic order."}, "notes": ["The moments are spins alone, and a site's is that within a sphere whose radius is about 0.4 of its atom's shortest bond.", "A label such as S1 counts that element's sites, in the structure's order.", "The values with spin–orbit coupling rest on a further run, with no atom moved and the spins started along c. All the others leave it out. A small change in an actinide's spin doesn't show that the coupling matters little.", "Few compounds of Pa have been made, so a missing competing phase is likelier than usual.", "A partly filled 5f shell has several states in r²SCAN, and a calculation can end in one that is up to 0.1 eV per atom above the lowest, with another gap and another ranking of the magnetic orders.", "The moments on protactinium and neptunium are the spins alone, without the orbital moment, which opposes the spin and is usually as large or larger. The real moments on protactinium and neptunium, and their order, may be quite different, or they may vanish.", "r²SCAN puts the filled 5f levels of protactinium and neptunium too high and the empty ones too low, so the real gap may be much wider than r²SCAN's.", "The ground state's two gaps alone don't show whether spin–orbit coupling has inverted the bands.", "With spin–orbit coupling a gap in r²SCAN+rVV10 is usually too narrow, unless the bands are inverted, so it needn't be nearer the real one than the gap without."], "caution": "Some of these results are doubtful; see the notes after them.", "values": {"magnetic_order": "ferromagnetic", "kind_of_order_is_decided_in_this_method": false, "net_moment_μB_per_formula_unit": 13.0, "magnetisation_T": 0.33, "site_moments_μB": {"Pa": 0.97, "Np": 3.64, "S1": -0.04, "S2": -0.04}, "with_spin_orbit": {"sizes_of_spin_moments_μB": {"Pa": 0.88, "Np": 3.49}, "net_spin_moment_μB_per_formula_unit": 12.55}, "without_it_on_the_same_k_points": {"sizes_of_spin_moments_μB": {"Pa": 0.97, "Np": 3.64}, "net_spin_moment_μB_per_formula_unit": 13.0}, "list_of_orders": [{"order": "parallel spins", "energy_meV_per_magnetic_atom": 0}, {"order": "spins opposed in none of the Np–Pa pairs at 4.13 Å and all at 8.04 Å", "energy_meV_per_magnetic_atom": 0.1}, {"order": "spins opposed in all of the Np–Pa pairs at 4.13 Å and none at 8.04 Å", "energy_meV_per_magnetic_atom": 1.6}, {"order": "Np opposed to Pa (spins opposed in all of the Np–Pa pairs at 4.13 Å and all at 8.04 Å)", "energy_meV_per_magnetic_atom": 1.7}]}, "structure": {"cell": {"a": 8.267, "c": 23.036}, "sites": [["Rb", "9d", 0.5, 0, 0.5], ["Pa", "3a", 0, 0, 0], ["Np", "9e", 0.5, 0, 0], ["S", "6c", 0, 0, 0.2684], ["S", "18h", 0.1627, 0.8373, 0.0636]], "relaxed_in": "r²SCAN+rVV10", "starting_structure": "a calculated one from the Alexandria database"}, "ground_state": {"method": "r²SCAN+rVV10", "program": "dft", "energy_above_hull_meV_per_atom": 12}, "notes_on_the_results": {"notes": ["By their coarse meshes of k-points, the list's energies can be several meV off.", "The magnetic order is undecided, since the lowest states are too close to rank with confidence. One of them has opposed spins and no net moment, and the values are for another.", "This is the lowest state found from 12 collinear starts. The list's distances and energies, per Pa or Np atom, are from rougher runs with fewer k-points, on the structure relaxed from parallel spins. With the full k-points, and relaxed only where that promised a gain, the best other state lies 0.1 meV per Pa or Np atom higher. The gap depends on the order: in r²SCAN+rVV10 and on the same k-points, another state, with opposed spins and no net moment, has a gap that is 0.12 eV wider. In the rougher runs, an opposed order at +1.6 meV per Pa or Np atom has a gap in r²SCAN+rVV10 that is 0.23 eV wider than parallel spins'. The list leaves out further states, from +7.0 up.", "A run with spin–orbit coupling can settle in several states, so it was started both afresh and from the saved density of a run without the coupling. The start from the density gives the values with the coupling, since it ended 106 meV per Pa or Np atom below the fresh start, which had a gap of 0.20 eV. These starts can't rule out a still lower state. Each run that read the density was on the DFT code, and its time includes a repeat of the run that saved it."]}}